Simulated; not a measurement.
{"formula": "GdPt2", "space_group": "Fd-3m", "property": "relaxed structure and ground state", "method": {"name": "vdW-DF2", "program": "VASP 6.6.1", "in_general": "The crystal is relaxed with density functional theory in VASP, a plane-wave PAW code, using vdW-DF2, a nonlocal van der Waals functional, with spin. DFT starts from a learned potential's guess (PET-MAD or PET-OMat) where that lies near the starting structure, and from the starting structure too where the guess goes far. A few collinear magnetic orders are tried wherever a moment survives, and the relaxation keeps the starting symmetry unless such an order lowers it. All this is at 0 K, for perfectly ordered crystals, without zero-point energy, spin–orbit coupling or a Hubbard U. VASP gives the energies, forces and stresses, and our own optimiser moves the atoms and the cell, with the stress corrected for the finite cutoff."}, "values": {"volume_Å3_per_atom": 21.1, "density_g_per_cm3": 14.36, "formation_energy_eV_per_atom": -1.113, "band_gap_eV": 0.0, "magnetic_order": "antiferromagnetic", "net_spin_moment_μB_per_formula_unit": 0.0, "largest_atomic_spin_moment_μB": 6.9}, "structure": {"origin_choice": 2, "cell": {"a": 7.97}, "sites": [["Gd", "8a", 0.125, 0.125, 0.125], ["Pt", "16d", 0.5, 0.5, 0.5]], "relaxed_in": "vdW-DF2", "starting_structure": "a measured one from the Crystallography Open Database", "before_relaxation": {"space_group": "Fd-3m", "origin_choice": 2, "cell": {"a": 7.634}, "sites": [["Gd", "8a", 0.125, 0.125, 0.125], ["Pt", "16d", 0.5, 0.5, 0.5]]}}, "measured": ["Measured at an unlisted temperature: a = 7.634 Å (Journal of Physics F 6, 1125, 1976; COD 1522996). The relaxed volume is 13.8% larger."], "notes_on_the_results": {"notes": ["Relaxed GdPt₂: space group Fd-3m, 6 atoms in the primitive cell, 21.10 Å³ per atom, 14.36 g/cm³", "Neighbours: Gd has 12 Pt at 3.30 Å and 4 Gd at 3.45 Å. Pt has 6 Pt at 2.82 Å and 6 Gd at 3.30 Å [icosahedron].", "Formation energy: −1.113 eV per atom, from hcp Gd (space group P6_3/mmc, antiferromagnetic in vdW-DF2, unlike the real metal) and fcc Pt (space group Fm-3m).", "Magnetism: undecided, since the lowest states are too close to rank with confidence. One has a net moment of 7.0 μB per formula unit, and the results here are for another, which is antiferromagnetic, with no net moment. Spins are opposed in 3/4 of the Gd–Gd pairs at 3.45 Å. The spins form (111) layers 1.1 to 3.5 Å apart, two up and two down. The moments within atomic spheres, whose radii are about 0.4 of each atom's shortest bond and so grow with it, are Gd ±6.90 μB.", "This is the lowest state found from five collinear starts. On the structure relaxed from parallel spins, rougher runs with fewer k-points give the states these energies in meV per Gd, by the share of Gd–Gd pairs that are opposed: this order (3/4 at 3.45 Å), −3.7; half at 3.45 Å, −1.1; 1/4 at 3.45 Å, −0.6; all at 3.45 Å, −0.2; parallel, 0. With the full k-points, and relaxed only where that promised a gain, this state lies 3.8 meV per Gd below parallel spins. This order promised next to none, so its structure is the one to which the parallel start relaxed.", "Band gap (vdW-DF2): none, so it is a metal. The density of states at the Fermi level, averaged over about 0.1 eV, is 0.68 per eV per atom."]}, "run_times": {"this_calculation": ["VASP, vdW-DF2 single point, 9 runs (spin-polarised): from 82 s (6 atoms, 4×4×4 k-mesh, light settings) to 15 min (12 atoms, 256 k-points) on 16 vCPUs, summing to 42 min.", "The learned potential PET-OMat, finite-difference Hessian to precondition DFT's relaxation (6 atoms): 9 s on 4 vCPUs (AMD EPYC).", "VASP, vdW-DF2 relaxation (6 atoms, 6×6×6 k-mesh, spin-polarised, 2 steps): 3.7 min on 16 vCPUs (AMD EPYC).", "VASP, vdW-DF2 single point with band energies (12 atoms, 256 k-points, bands at 68 k-points, spin-polarised): 25 min on 16 vCPUs (AMD EPYC).", "Together these used 19 vCPU-hours."]}}